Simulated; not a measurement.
{"formula": "RbFe2AuI8", "space_group": "C2/m", "property": "orbital make-up of the electronic states", "method": {"name": "r²SCAN+U+rVV10 (U = 2.5 eV on Fe), with Löwdin's projections of the states", "program": "our DFT code", "known_error": "In our tests on eleven compounds of Cr to Ni, VASP's U, which acts on other orbitals than our DFT code's, gave the d states 1 to 9 points more of the valence edge, in one made the lowest empty state another band's, and moved the d states' centre up by up to 0.4 eV and the anion's p down by up to 0.6 in the five where those were compared, while another choice of orbitals often changes a share by 10 to 60% of itself."}, "notes": ["Our DFT code projects the states on free atoms' orbitals, made orthogonal by Löwdin's method, and our own script averages over energy, so counts and shares are approximate.", "A shell's centre is the mean energy of the middle 80% of its filled states, over all its element's atoms, and its marks are the means around their 10% and 90% points. Its count includes its share of the bonds, so a formally empty shell has one too.", "Energies are from the valence-band top, and states are counted down to −12 eV, or −17 for Rb 4p and I 5p. A shell may have gaps between its marks, so its centre is a mean and needn't be a level. Weight in a distant band can pull a mark far out, and the centre too.", "The U lowers the filled states of the shell that it acts on and raises the empty ones, so these figures depend on its size.", "The shares of the highest filled and the lowest empty state are means over any states that are degenerate with them. Those within 0.3 eV can differ, since a flatter band nearby can outweigh that state.", "The rest of the states lies in shells that aren't named, such as most elements' outer s, or in no orbital, as between the atoms. Most metals' empty p shells aren't projected on, so their neighbours' counts and shares take in part of that weight.", "These states are calculated without spin–orbit coupling, which would split Au 5d, I 5p and Rb 4p.", "The remaining notes are on the crystal's structure and ground state.", "In our tests on five chlorides and bromides, the gap in r²SCAN with a U was up to 1.5 eV too narrow.", "r²SCAN+U+rVV10 can choose the wrong magnetic order, or give one to a crystal that really has none."], "caution": "The crystal's structure or ground state is in some doubt; see the notes after the results.", "values": {"filled_shells": {"Rb 4p": {"electrons_per_atom": 6.0, "centre_eV": -10.75, "lower_mark_eV": -10.8, "upper_mark_eV": -10.7}, "Fe 3d": {"electrons_per_atom": 6.1, "centre_eV": -5.5, "lower_mark_eV": -6.4, "upper_mark_eV": -1.5}, "Au 5d": {"electrons_per_atom": 9.6, "centre_eV": -3.34, "lower_mark_eV": -4.5, "upper_mark_eV": -1.3}, "I 5p": {"electrons_per_atom": 5.4, "centre_eV": -2.12, "lower_mark_eV": -4.2, "upper_mark_eV": -0.8}}, "shares_within_0.3_eV_of_the_valence_band_top_percent": {"I 5p": 61, "Fe 3d": 17, "Au 5d": 16, "the rest": 6}, "shares_within_0.3_eV_of_the_conduction_band_bottom_percent": {"I 5p": 48, "Fe 3d": 41, "Au 5d": 8, "the rest": 3}, "shares_of_the_highest_filled_state_percent": {"I 5p": 69, "Au 5d": 20, "Fe 3d": 2, "the rest": 9}, "shares_of_the_lowest_empty_state_percent": {"I 5p": 49, "Fe 3d": 37, "Au 5d": 11, "the rest": 3}}, "structure": {"cell": {"a": 11.242, "b": 8.381, "c": 10.473, "beta": 99.52}, "sites": [["Rb", "2a", 0, 0, 0], ["Fe", "4i", 0.3879, 0, 0.7247], ["Au", "2c", 0, 0, 0.5], ["I", "4i", 0.2394, 0, 0.5005], ["I", "4i", 0.3113, 0, 0.941], ["I", "8j", 0.0278, 0.2581, 0.7141]], "relaxed_in": "r²SCAN+U+rVV10 (U = 2.5 eV on Fe)", "starting_structure": "a calculated one from the Alexandria database"}, "ground_state": {"method": "r²SCAN+U+rVV10", "program": "our DFT code", "energy_above_hull_meV_per_atom": 122, "magnetic_order": "antiferromagnetic"}, "notes_on_the_results": {"notes": ["The highest energy at which Rb 4p holds most of the states is −10.68 eV, and the next band begins 4.20 eV above that.", "The remaining notes are on the crystal's structure and ground state.", "The electrons with a U may settle in several states, and this is the lowest that a search found in this cell."]}, "run_times": {"this_property": ["Our DFT code, r²SCAN+U+rVV10 single point with density of states (12 atoms, 75 k-points, 486-point k-mesh for the density of states, spin-polarised): 4.8 min on 16 vCPUs (Intel Xeon)."]}}